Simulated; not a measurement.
{"material": "monolayer ZrSe₃ on TaN(110)", "family": "contacts to monolayer semiconductors", "design": {"channel": "ZrSe3", "contact": "TaN", "face": "(110)"}, "system": "monolayer ZrSe₃ on TaN(110)", "channel": "ZrSe₃", "contact": "TaN", "contact_structure": "rock salt", "contact_face": "(110)", "method": "One unstrained sheet on a slab of the contact, relaxed in r²SCAN+rVV10 by our DFT code, with 0.1 eV of Gaussian smearing, from a structure that the learned potential PET-MAD had chosen and relaxed. The free sheet's HSE06 band edges, with spin–orbit shifts from r²SCAN in VASP, are placed by the electrostatic potential at the sheet's innermost atoms. The values are the cells' weighted mean.", "check_against_measurements": {"summary": "Against published spectra of 18 monolayers on clean conductors (such as those of Bruix et al.), hole barriers were 0.20 eV off (root mean square, and 0.64 at worst), and the change from one channel to another 0.13 eV off, while three monolayer transistors' electron barriers (Xing et al. and Liu et al.) were 0.16 to 0.63 eV under the calculated ones. The change from one contact to another is much less sure: in those spectra it was 0.23 eV off, no better than predicting no change (0.20), and in devices, mostly of thicker flakes that were calculated as one sheet, it was 0.34 eV off against 0.42, a gain that rests on one laboratory's series, with only 5 of 14 large calculated changes measured at half their size or more. One more measured contact gave no result, as its relaxation didn't settle. A later comparison, with one spectrum each of MoSSe, WSSe, PtTe₂, phosphorene, arsenene and PbI₂ (such as that of Sakano et al.), was worse: their hole barriers were 0.38 eV off (0.73 for phosphorene), and a change of channel 0.41 eV, against 0.73 for predicting none. Beyond those, only the dichalcogenides of Mo and W, PtSe₂, InSe and GaSe were compared. The other properties, the metallic compounds and most of the other contacts weren't.", "properties": {"electron barrier": {"bar": "missed, with an error of 0.23 eV in a change of contact in spectra, against 0.20 for predicting no change, though it met the bar in devices and, over all the spectra, for a change of channel", "least_change_taken_as_resolved": "0.45 eV"}, "hole barrier": {"bar": "missed, with an error of 0.23 eV in a change of contact in spectra, against 0.20 for predicting no change, though it met the bar in devices and, over all the spectra, for a change of channel", "least_change_taken_as_resolved": "0.45 eV"}}, "failed": {"a barrier's change between two contacts, against spectra": "an error in a change of 0.23 eV, against a bar of 0.40 and 0.20 for predicting no change, though it beat that against devices"}}, "limits": "This is an ideal, clean and static contact to an undoped sheet, unlike a metal that is evaporated straight onto one. The free sheet's edges are moved rigidly, which leaves out the contact's screening of the gap and the mixing of their states. Barriers read from transistors can be far lower. Only pure Fe, Co and Ni have spin, and no charge density wave is looked for, though a contact's free top layer can relax into one. The sheet can shift one thin slab's work function by up to about 0.3 eV.", "caution": "Some of these results are doubtful; see the notes after them.", "definitions": "The electron barrier is the sheet's conduction edge less the Fermi level, and the hole barrier the Fermi level less its valence edge. The spacing is between the two facing planes of atoms. The work of separation parts the two without letting either relax.", "free_sheet": {"structure": "ZrSe₃ type", "lattice_A": [3.761, 5.448], "ionisation_energy_eV": 5.752, "electron_affinity_eV": 4.528}, "values": {"electron_barrier_eV": 0.157, "hole_barrier_eV": 1.067, "work_function_of_slab_underside_eV": 4.393, "vacuum_level_change_on_adding_sheet_eV": 0.501, "rigid_work_of_separation_J_per_m2": 4.471, "spacing_between_outer_planes_A": 2.148}, "cells": [{"contact_thickness": "6 planes", "contact_strains": [0.014, -0.01], "area_A2": 40.98, "weight": 0.5, "values": {"electron_barrier_eV": 0.139, "hole_barrier_eV": 1.085, "work_function_of_slab_underside_eV": 4.571, "vacuum_level_change_on_adding_sheet_eV": 0.321, "rigid_work_of_separation_J_per_m2": 4.516, "spacing_between_outer_planes_A": 2.146}, "largest_force_eV_per_A": 0.021, "structure_from_learned_potential": {"cell_A": [[0.0, 5.448, 0.0], [-7.522, 0.0, 0.0], [0.0, 0.0, 30.368]], "symbols": ["Zr", "Zr", "Se", "Se", "Se", "Se", "Se", "Se", "Zr", "Zr", "Se", "Se", "Se", "Se", "Se", "Se", "Ta", "Ta", "Ta", "N", "N", "N", "Ta", "Ta", "Ta", "N", "N", "N", "Ta", "Ta", "Ta", "N", "N", "N", "Ta", "Ta", "Ta", "N", "N", "N", "Ta", "Ta", "Ta", "N", "N", "N", "Ta", "Ta", "Ta", "N", "N", "N"], "positions_A": [[-5.404, 3.307, 21.749], [-3.509, 6.2, 18.742], [-5.436, 5.121, 17.051], [-3.528, 4.494, 23.368], [-7.036, 7.71, 16.756], [-3.528, 7.575, 23.358], [-5.364, 6.055, 20.702], [-3.524, 8.815, 19.737], [-1.646, 3.307, 21.751], [0.27, 6.122, 18.808], [-1.59, 5.009, 17.052], [0.237, 4.492, 23.36], [-3.46, 7.897, 16.699], [0.236, 7.572, 23.357], [-1.676, 6.044, 20.698], [0.234, 8.78, 19.743], [-2.519, 3.667, 14.691], [0.062, 0.191, 15.139], [-5.122, 1.64, 15.036], [-3.727, -0.048, 14.572], [-1.233, 1.768, 14.508], [-6.231, 3.597, 14.498], [-2.48, 0.85, 13.136], [-7.469, 2.676, 13.176], [-4.993, 4.496, 13.178], [-3.79, 2.625, 13.416], [-1.128, 4.56, 13.421], [-6.267, 0.83, 13.351], [-2.507, 3.632, 11.8], [-7.522, 5.448, 11.8], [-5.015, 1.816, 11.8], [-3.761, 0.0, 11.508], [-1.254, 1.816, 11.508], [-6.268, 3.632, 11.508], [-2.507, 0.908, 10.01], [-7.522, 2.724, 10.01], [-5.015, 4.54, 10.01], [-3.761, 2.724, 10.15], [-1.254, 4.54, 10.15], [-6.268, 0.908, 10.15], [-2.507, 3.632, 8.431], [-7.522, 5.448, 8.431], [-5.015, 1.816, 8.431], [-3.761, 0.0, 8.518], [-1.254, 1.816, 8.518], [-6.268, 3.632, 8.518], [-2.507, 0.908, 7.11], [-7.522, 2.724, 7.11], [-5.015, 4.54, 7.11], [-3.761, 2.724, 7.0], [-1.254, 4.54, 7.0], [-6.268, 0.908, 7.0]]}, "structure_after_dft": {"cell_A": [[0.0, 5.448, 0.0], [-7.522, 0.0, 0.0], [0.0, 0.0, 30.368]], "symbols": ["Zr", "Zr", "Se", "Se", "Se", "Se", "Se", "Se", "Zr", "Zr", "Se", "Se", "Se", "Se", "Se", "Se", "Ta", "Ta", "Ta", "N", "N", "N", "Ta", "Ta", "Ta", "N", "N", "N", "Ta", "Ta", "Ta", "N", "N", "N", "Ta", "Ta", "Ta", "N", "N", "N", "Ta", "Ta", "Ta", "N", "N", "N", "Ta", "Ta", "Ta", "N", "N", "N"], "positions_A": [[-5.49, 3.33, 21.669], [-3.573, 6.143, 18.67], [-5.435, 5.044, 17.014], [-3.607, 4.509, 23.304], [-6.941, 7.693, 16.774], [-3.614, 7.592, 23.276], [-5.437, 6.068, 20.674], [-3.627, 8.812, 19.679], [-1.734, 3.334, 21.662], [0.215, 6.074, 18.72], [-1.612, 4.971, 17.05], [0.15, 4.522, 23.276], [-3.371, 7.829, 16.688], [0.142, 7.605, 23.29], [-1.738, 6.063, 20.651], [0.143, 8.769, 19.702], [-2.481, 3.583, 14.624], [0.068, 0.186, 15.111], [-5.089, 1.54, 15.044], [-3.675, -0.139, 14.581], [-1.171, 1.684, 14.549], [-6.117, 3.432, 14.499], [-2.364, 0.683, 13.153], [-7.339, 2.503, 13.179], [-4.858, 4.316, 13.188], [-3.704, 2.423, 13.402], [-1.007, 4.398, 13.426], [-6.135, 0.648, 13.351], [-2.507, 3.632, 11.828], [-7.522, 5.448, 11.828], [-5.015, 1.816, 11.828], [-3.761, 0.0, 11.528], [-1.254, 1.816, 11.528], [-6.268, 3.632, 11.528], [-2.507, 0.908, 10.011], [-7.522, 2.724, 10.011], [-5.015, 4.54, 10.011], [-3.761, 2.724, 10.206], [-1.254, 4.54, 10.206], [-6.268, 0.908, 10.206], [-2.507, 3.632, 8.513], [-7.522, 5.448, 8.513], [-5.015, 1.816, 8.513], [-3.761, 0.0, 8.487], [-1.254, 1.816, 8.487], [-6.268, 3.632, 8.487], [-2.507, 0.908, 7.149], [-7.522, 2.724, 7.149], [-5.015, 4.54, 7.149], [-3.761, 2.724, 7.052], [-1.254, 4.54, 7.052], [-6.268, 0.908, 7.052]]}}, {"contact_thickness": "7 planes", "contact_strains": [0.014, -0.01], "area_A2": 40.98, "weight": 0.5, "values": {"electron_barrier_eV": 0.176, "hole_barrier_eV": 1.048, "work_function_of_slab_underside_eV": 4.214, "vacuum_level_change_on_adding_sheet_eV": 0.682, "rigid_work_of_separation_J_per_m2": 4.427, "spacing_between_outer_planes_A": 2.15}, "largest_force_eV_per_A": 0.032, "structure_from_learned_potential": {"cell_A": [[0.0, 5.448, 0.0], [-7.522, 0.0, 0.0], [0.0, 0.0, 32.013]], "symbols": ["Zr", "Zr", "Se", "Se", "Se", "Se", "Se", "Se", "Zr", "Zr", "Se", "Se", "Se", "Se", "Se", "Se", "Ta", "Ta", "Ta", "N", "N", "N", "Ta", "Ta", "Ta", "N", "N", "N", "Ta", "Ta", "Ta", "N", "N", "N", "Ta", "Ta", "Ta", "N", "N", "N", "Ta", "Ta", "Ta", "N", "N", "N", "Ta", "Ta", "Ta", "N", "N", "N", "Ta", "Ta", "Ta", "N", "N", "N"], "positions_A": [[-7.136, 3.96, 23.393], [-5.269, 6.588, 20.433], [-5.512, 4.993, 18.383], [-5.255, 5.148, 25.001], [-7.093, 7.588, 18.674], [-5.255, 8.228, 25.002], [-7.157, 6.658, 22.336], [-5.251, 9.381, 21.377], [-3.375, 3.961, 23.38], [-1.484, 6.495, 20.372], [-1.542, 4.787, 18.34], [-1.501, 5.152, 24.988], [-3.404, 7.668, 18.664], [-1.504, 8.232, 25.013], [-3.323, 6.669, 22.323], [-1.483, 9.34, 21.376], [-2.493, 3.59, 16.325], [0.09, 0.185, 16.668], [-5.08, 1.616, 16.773], [-3.766, 0.007, 16.137], [-1.276, 1.825, 16.207], [-6.263, 3.602, 16.125], [-2.511, 0.912, 14.763], [-7.514, 2.71, 14.814], [-5.039, 4.527, 14.807], [-3.85, 2.65, 15.05], [-1.185, 4.591, 15.052], [-6.23, 0.932, 14.978], [-2.507, 3.632, 13.447], [-7.522, 5.448, 13.447], [-5.015, 1.816, 13.447], [-3.761, 0.0, 13.118], [-1.254, 1.816, 13.118], [-6.268, 3.632, 13.118], [-2.507, 0.908, 11.559], [-7.522, 2.724, 11.559], [-5.015, 4.54, 11.559], [-3.761, 2.724, 11.867], [-1.254, 4.54, 11.867], [-6.268, 0.908, 11.867], [-2.507, 3.632, 10.253], [-7.522, 5.448, 10.253], [-5.015, 1.816, 10.253], [-3.761, 0.0, 9.994], [-1.254, 1.816, 9.994], [-6.268, 3.632, 9.994], [-2.507, 0.908, 8.408], [-7.522, 2.724, 8.408], [-5.015, 4.54, 8.408], [-3.761, 2.724, 8.663], [-1.254, 4.54, 8.663], [-6.268, 0.908, 8.663], [-2.507, 3.632, 7.161], [-7.522, 5.448, 7.161], [-5.015, 1.816, 7.161], [-3.761, 5.448, 7.0], [-1.254, 1.816, 7.0], [-6.268, 3.632, 7.0]]}, "structure_after_dft": {"cell_A": [[0.0, 5.448, 0.0], [-7.522, 0.0, 0.0], [0.0, 0.0, 32.013]], "symbols": ["Zr", "Zr", "Se", "Se", "Se", "Se", "Se", "Se", "Zr", "Zr", "Se", "Se", "Se", "Se", "Se", "Se", "Ta", "Ta", "Ta", "N", "N", "N", "Ta", "Ta", "Ta", "N", "N", "N", "Ta", "Ta", "Ta", "N", "N", "N", "Ta", "Ta", "Ta", "N", "N", "N", "Ta", "Ta", "Ta", "N", "N", "N", "Ta", "Ta", "Ta", "N", "N", "N", "Ta", "Ta", "Ta", "N", "N", "N"], "positions_A": [[-7.087, 3.807, 23.292], [-5.253, 6.496, 20.335], [-5.608, 4.912, 18.356], [-5.204, 4.98, 24.922], [-7.12, 7.552, 18.692], [-5.21, 8.065, 24.91], [-7.124, 6.514, 22.301], [-5.197, 9.261, 21.32], [-3.327, 3.802, 23.296], [-1.473, 6.444, 20.31], [-1.586, 4.72, 18.354], [-1.44, 4.993, 24.904], [-3.41, 7.614, 18.66], [-1.446, 8.084, 24.942], [-3.315, 6.521, 22.288], [-1.442, 9.217, 21.327], [-2.462, 3.585, 16.256], [0.001, 0.231, 16.652], [-5.109, 1.531, 16.744], [-3.721, -0.087, 16.176], [-1.23, 1.772, 16.221], [-6.057, 3.337, 16.142], [-2.403, 0.717, 14.784], [-7.35, 2.502, 14.805], [-4.878, 4.32, 14.82], [-3.714, 2.443, 15.032], [-1.014, 4.409, 15.048], [-6.096, 0.68, 14.991], [-2.507, 3.632, 13.477], [-7.522, 5.448, 13.477], [-5.015, 1.816, 13.477], [-3.761, 0.0, 13.192], [-1.254, 1.816, 13.192], [-6.268, 3.632, 13.192], [-2.507, 0.908, 11.616], [-7.522, 2.724, 11.616], [-5.015, 4.54, 11.616], [-3.761, 2.724, 11.857], [-1.254, 4.54, 11.857], [-6.268, 0.908, 11.857], [-2.507, 3.632, 10.305], [-7.522, 5.448, 10.305], [-5.015, 1.816, 10.305], [-3.761, 0.0, 10.022], [-1.254, 1.816, 10.022], [-6.268, 3.632, 10.022], [-2.507, 0.908, 8.398], [-7.522, 2.724, 8.398], [-5.015, 4.54, 8.398], [-3.761, 2.724, 8.704], [-1.254, 4.54, 8.704], [-6.268, 0.908, 8.704], [-2.507, 3.632, 7.237], [-7.522, 5.448, 7.237], [-5.015, 1.816, 7.237], [-3.761, 5.448, 7.003], [-1.254, 1.816, 7.003], [-6.268, 3.632, 7.003]]}}], "notes_on_the_results": {"notes": ["in the slab's own method the sheet's conduction edge lies at −0.11 eV from the Fermi level, so with 0.1 eV of smearing electrons enter that band and hold the Fermi level there; the electron barrier uses HSE06's edge with its spin–orbit shift, which lies at +0.26 eV from that one", "a bond in the sheet has changed by over 10%, so the barriers only say where the free sheet's edges would lie"]}, "run_times": ["starting structure from the learned potential PET-MAD, 2 runs (52 to 58 atoms): 45 to 58 s each on 16 vCPUs (AMD EPYC, Intel Xeon).", "r²SCAN+rVV10 relaxation in our DFT code, 2 runs (52 to 58 atoms): 520 to 1,126 s each on 16 vCPUs (AMD EPYC, Intel Xeon).", "r²SCAN+rVV10 single point in our DFT code, 2 runs (52 to 58 atoms): 105 to 109 s each on 16 vCPUs (AMD EPYC, Intel Xeon).", "r²SCAN+rVV10 single points on the whole and its two parts in our DFT code, 2 runs (52 to 58 atoms): 191 to 348 s each on 16 vCPUs (AMD EPYC, Intel Xeon)."]}